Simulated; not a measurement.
{"formula": "Li4FeIrO6", "space_group": "C2", "property": "relaxed structure and formation energy", "method": {"name": "r²SCAN+U (U = 2.5 eV on Fe)", "program": "Our DFT code, and our DFT code for spin–orbit coupling, in r²SCAN's locally collinear form", "known_error": "On oxides and halides with a U in our tests, it missed measured formation enthalpies by 0.03 eV per atom and volumes by 1% on average. Its competing phases and elements may have used any of our builds. Put on one zero, their energies agreed within 0.13 meV per atom in nine of ten, but about one magnetic run in fifty ended in another state."}, "notes": ["A learned potential took the relaxation's first steps, and DFT finished it. No distortion of lower symmetry was looked for, except any that an order of spins or orbitals brings, so the crystal may be unstable against one.", "The values with spin–orbit coupling rest on a further run, with no atom moved and the spins started along c. All the others leave it out. In our tests on six compounds, our DFT code and VASP differed by 0.01 eV per atom on average in the coupling's effect on the formation energy.", "The hull is built from a list of measured and predicted phases of these elements, in the same method. Most of those were relaxed by a learned potential and then loosely by DFT, which in a few left the potential's cell as it was.", "The energies of the metals with a U, and of O₂, F₂ and Cl₂, each have a shift that is fitted to measured formation enthalpies.", "A label such as Li1 counts that element's sites, in the structure's order.", "The formation energy is relative to bcc Li, Fe's fitted energy, fcc Ir and O₂'s fitted energy.", "Our list of phases has no other structure of this formula, so none was compared.", "Its gap is called direct or indirect in the zone of the magnetic cell, which is twice as large as the crystal's primitive cell and folds its bands.", "The magnetic orders were compared without spin–orbit coupling, which is strong on Ir, and can change which is lowest.", "r²SCAN+U can choose the wrong magnetic order, or give one to a crystal that really has none."], "caution": "Some of these results are doubtful; see the notes after them.", "structure": {"cell": {"a": 5.089, "b": 8.855, "c": 5.065, "beta": 109.37}, "sites": [["Li", "2a", 0, 0, 0], ["Li", "2a", 0, 0.3185, 0], ["Li", "2a", 0, 0.6658, 0], ["Li", "2b", 0, 0.1655, 0.5], ["Fe", "2b", 0, 0.8253, 0.5], ["Ir", "2b", 0, 0.4963, 0.5], ["O", "4c", 0.2304, 0.6606, 0.7384], ["O", "4c", 0.2405, 0.4895, 0.2737], ["O", "4c", 0.2487, 0.3373, 0.7336]], "relaxed_in": "r²SCAN+U (U = 2.5 eV on Fe)", "before_relaxation": {"source": "a calculated one from the Open Quantum Materials Database", "space_group": "C2", "cell": {"a": 5.067, "b": 8.765, "c": 5.063, "beta": 109.7}, "sites": [["Li", "2a", 0, 0, 0], ["Li", "2a", 0, 0.3193, 0], ["Li", "2a", 0, 0.6597, 0], ["Li", "2b", 0, 0.16, 0.5], ["Fe", "2b", 0, 0.8265, 0.5], ["Ir", "2b", 0, 0.493, 0.5], ["O", "4c", 0.2349, 0.6575, 0.7398], ["O", "4c", 0.2436, 0.4885, 0.264], ["O", "4c", 0.2491, 0.3337, 0.7381]]}}, "values": {"formation_energy_eV_per_atom": -1.787, "energy_above_hull_meV_per_atom": 18, "band_gap_eV": 0.26, "gap_is_direct": false, "least_direct_gap_eV": 0.3, "density_g_per_cm3": 5.73, "volume_Å3_per_atom": 8.97, "magnetic_order": "antiferromagnetic", "kind_of_order_is_decided_in_this_method": true, "net_moment_μB_per_formula_unit": 0.0, "formation_energy_with_spin_orbit_eV_per_atom": -1.8, "band_gap_with_spin_orbit_eV": 0.34, "dimensions_of_bonding": 3, "is_polar": true, "nearest_neighbours_Å": {"Ir–O": 1.94, "Fe–O": 2.01, "Li–O": 2.04}, "neighbours": {"Li1, Li2 and Li3": "6 O at 2.04 to 2.21 Å [LiO₆ octahedron, angles 82 to 96°]", "Li4": "6 O (2 at 2.08, 2 at 2.11 and 2 at 2.12 Å) [LiO₆ octahedron, angles 84 to 95°]", "Fe": "6 O (4 at 2.01 and 2 at 2.04 Å) [FeO₆ octahedron, angles 83 to 93°]", "Ir": "6 O (2 at 1.94 and 4 at 2.00 Å) [IrO₆ octahedron]", "O1, O2 and O3": "1 Ir at 1.94 to 2.00 Å, 1 Fe at 2.01 to 2.04 Å and 4 Li at 2.04 to 2.21 Å"}, "shortest_distances_of_other_pairs_Å": {"Li–Li": 2.82, "Li–Fe": 2.9, "Fe–Ir": 2.91, "Li–Ir": 2.93}, "lowest_mixture_of_other_formulas": [{"formula": "Li3IrO4", "space_group": "C2/m", "share_of_atoms": 0.667, "formation_energy_eV_per_atom": -1.732, "structure_is_from": "OQMD"}, {"formula": "LiFeO2", "space_group": "I4_1/amd", "share_of_atoms": 0.333, "formation_energy_eV_per_atom": -1.949, "structure_is_from": "the Materials Project"}], "energy_above_that_mixture_meV_per_atom": 18}, "notes_on_the_results": {"notes": ["Through their 6 O, Li1 to Li3 each share edges with 8 Li, 2 Fe and 2 Ir, and corners with 2 Li (Li–O–Li 172 to 175°), 2 Fe and 2 Ir. Through its 6 O, Li4 shares edges with 6 Li, 3 Fe and 3 Ir, and corners with 6 Li (Li–O–Li 172 to 175°). Through its 6 O, Fe shares edges with 9 Li and 3 Ir, and corners with 6 Li. Through its 6 O, Ir shares edges with 9 Li and 3 Fe, and corners with 6 Li.", "Occupations of the d shells' natural orbitals, out of 1 for each spin, with U = 2.5 eV on Fe: Fe, majority 1.00 × 3, 0.99, 0.98 and minority 0.28, 0.27, 0.10 × 2, 0.09.", "The electrons with a U may settle in several states, and this is the lowest that a search found in this cell.", "Spin–orbit coupling changes the gap by at most a third, and on average narrows the direct gaps by under a third of the least one, so the bands are taken not to be inverted by it.", "The crystal has moments on Ir, which has no U, and in our tests on such compounds so narrow a gap in r²SCAN+U was typically a seventh of HSE06's.", "That build's U acts on slightly different orbitals, and its runs started from the ground state's moments, but not from its filling of the orbitals. The two runs' gaps are 0.34 eV with the coupling and 0.28 eV without it. The gap with the coupling is given as it stands, so its difference from the ground state's own gap includes the change of PAW data. With the coupling, single spins ended up to 54° from their starting order and axis, so its changes include that.", "With spin–orbit coupling, Ir's spin density can point many ways within each atom, and r²SCAN has no unique form for that. The run with it takes the locally collinear form, which follows the spin's direction at each point. The gap and Ir's spin can depend strongly on that choice, and on the code. The projected form, which is our DFT code's default and takes only the spin along one axis, tends to give narrower gaps, and the multicollinear form wider ones. None is known to be the most accurate. We haven't tested this form's energies or densities of states against another code."]}, "run_times": {"relaxation_and_ground_state": ["The learned potential PET-OMat, first guess at the structure, which DFT may not use (12 atoms): 8 s on 4 vCPUs (AMD EPYC).", "Our DFT code, r²SCAN+U single point, 13 runs: from 14 s (24 atoms, 30 k-points, spin-polarised, light settings) to 44 s (12 atoms, 100 k-points, spin-polarised) on 4 vCPUs, summing to 5.2 min.", "Our DFT code, r²SCAN+U single point, 14 runs (spin-polarised): from 6 s (24 atoms, 96 k-points, light settings) to 36 s (12 atoms, 864 k-points) on 16 vCPUs, summing to 3.5 min.", "Our DFT code, r²SCAN+U search for the lowest filling of the orbitals, 3 runs (spin-polarised, light settings): from 9 s (24 atoms, 12 k-points) to 29 s (12 atoms, 3×3×3 k-mesh) on 4 vCPUs, summing to 57 s.", "Our DFT code, r²SCAN+U relaxation, 5 runs (spin-polarised): from 11 s (12 atoms, 360 k-points, 2 steps) to 50 s (24 atoms, 108 k-points, 8 steps) on 16 vCPUs, summing to 2.1 min.", "Our DFT code, r²SCAN+U single point with band energies, 3 runs (24 atoms, 432 k-points, spin-polarised): from 21 s (bands at 23 k-points) to 44 s (bands at 182 k-points) on 16 vCPUs (AMD EPYC), summing to 89 s.", "Our DFT code, r²SCAN+U single point with band energies (24 atoms, 60 k-points, bands at 15 k-points, spin-polarised): 32 s on 4 vCPUs (Intel Xeon).", "Our DFT code, r²SCAN+U+SOC single point with band energies (24 atoms, 60 k-points, bands at 15 k-points, with a search for the band edges over many further k-points): 22 min on 4 vCPUs (Intel Xeon).", "Together these used 3.8 vCPU-hours."]}}